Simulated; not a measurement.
{"material": "Fd-3m LiGa(110) on Fd-3m PrPt₂(110)", "family": "joints between two conductors", "design": {"substrate": "PrPt2", "film": "LiGa", "fit": 1}, "method": "One abrupt interface between two stoichiometric slabs in vacuum, at 0 K, with the film strained to the substrate. Indices are on the axes of each space group's standard setting. Each crystal was relaxed beforehand in r²SCAN+rVV10 in VASP. The learned potential PET-MAD ranked its faces and endings, and with D3 chose the arrangement, and but for magnetic metals and some other magnets set the film's thinning and inner displacements and each slab's far face, which DFT holds as they are. r²SCAN+rVV10 in our DFT code (PAW, 480 eV, dipole correction) relaxed up to 6 Å on each side of the interface, and the same atoms of each slab alone, for up to three pairs of endings. The values are those of the pair with the highest work of separation less the cost of its two cuts, which is the potential's less what the bare slabs gain in DFT.", "check_against_measurements": {"summary": "The works were compared with published values for 30 pairs. The 6 pairs of solid elements, whose values rest on estimated surface energies, were 0.27 J/m² off (root mean square), but the 24 of a metal on a carbide, nitride or boride, mostly measured as liquid drops and then raised by 28% (the median by which the solid metals' calculated surface energies exceed their liquids' measured surface tensions), were 1.3 J/m² too high on average, and their differences hardly beat predicting none (1.15 against 1.26 J/m²). The work functions of 41 faces, nearly all of elements, were 0.31 eV off, and 0.11 eV too low on average. Works between other compounds, and the distance, are unchecked. About a fifth of the library was added after this comparison: most of its magnets, ordered alloys and semimetals, every crystal of over 24 atoms, and those with Pr, Nd or a noble gas.", "properties": {"work of separation": {"bar": "missed, with an error in a change of 1.18 J/m², against a bar of 0.45 and 1.44 for predicting no change", "least_change_taken_as_resolved": "1.45 J/m²"}, "contact potential": {"bar": "missed, with an error in a change of 0.41 eV, against a bar of 0.30 and 0.82 for predicting no change", "least_change_taken_as_resolved": "0.45 eV"}}}, "warnings": ["The 4f electrons of Pr are held in the core, as for a trivalent atom, by pslibrary's PAW files with an added f projector that was set by agreement with VASP.", "Nothing tests whether the two crystals would react, or whether this interface could be grown. Other faces, endings or oxygen contents can give very different values."], "caution": "Some of these results are doubtful; see the notes after them.", "substrate": {"formula": "PrPt2", "space_group": "Fd-3m", "lattice_lengths_A": [7.769, 7.769, 7.769], "face": "(110)", "cells_in_the_ending": 1, "outer_planes_before_relaxing": "Pt₂, Pr₂Pt₂ at 1.4 Å, Pt₂ at 2.7 Å", "bare_work_function_eV": 3.56}, "film": {"formula": "LiGa", "space_group": "Fd-3m", "lattice_lengths_A": [6.139, 6.139, 6.139], "face": "(110)", "cells_in_the_ending": 1, "outer_planes_before_relaxing": "Li₂Ga₂, Li₂Ga₂ at 2.2 Å", "note": "The lattice lengths are the unstrained crystal's, and the bare levels the strained film's.", "bare_work_function_eV": 3.97}, "fit": "3 cells of LiGa(110) on 2 of PrPt₂(110), with [1-1-2] along [001], in 85.4 Å² and 132 atoms; the film is strained by +3.3% and +3.3% in the plane and −0.8% along its normal", "values": {"work_of_separation_J_per_m2": 2.56, "shortest_distance_across_A": 2.42, "contact_potential_eV": 0.41}, "standard_errors": {}, "definitions": {"work_of_separation_J_per_m2": "The energy to part the interface into two relaxed slabs, with the film still strained.", "shortest_distance_across_A": "The shortest distance between an atom of the substrate and one of the film.", "contact_potential_eV": "The film's work function less the substrate's, on the bare faces that join."}, "search": ["the learned potential PET-MAD, with D3's dispersion, relaxed 30 placings of 3 pairs of endings, and has a work of separation of 2.46 J/m² for this one", "PrPt₂ ends, before relaxing and in one cell of its face, in Pt₂, Pr₂Pt₂ at 1.4 Å, Pt₂ at 2.7 Å", "LiGa ends, before relaxing and in one cell of its face, in Li₂Ga₂, Li₂Ga₂ at 2.2 Å", "the potential has no spin, and was given La in place of Pr"], "other_endings": ["in the same DFT with PrPt₂ ending in Pt, Pr₂Pt₂ at 1.4 Å, Pt₂ at 2.7 Å, which ranks 0.32 J/m² behind: contact potential +0.03 eV and work of separation 2.20 J/m² (its joined cell's furthest atom, of Ga, moved 1.57 Å; less sure, for a rearranged joined cell)", "in the same DFT with PrPt₂ ending in Pr₂Pt₂, Pt₂ at 1.4 Å, Pr₂Pt₂ at 2.7 Å, which ranks 0.57 J/m² behind: contact potential +0.97 eV and work of separation 2.04 J/m² (its joined cell's furthest atom, of Ga, moved 1.51 Å; less sure, for a rearranged joined cell)"], "bonding": "shortest distance across 2.42 Å (Ga–Pt, the film's atom first); contacts within 1.17 times their covalent radii and 0.7 Å of both atoms' shortest: Ga–Pt 12.9 per nm² at 2.42–2.90 Å, Li–Pt 14.1 per nm² at 2.47–3.04 Å, Li–Pr 1.2 per nm² at 3.14 Å, Ga–Pr 1.2 per nm² at 3.20 Å", "structure": {"cell_A": [[0.0, 7.769, 0.0], [-10.987, 0.0, 0.0], [0.0, 0.0, 38.4]], "symbols": "Pr Pr Pt Pt Pt Pt Pr Pr Pt Pt Pt Pt Pr Pr Pt Pt Pt Pt Pr Pr Pt Pt Pt Pt Pr Pr Pt Pt Pt Pt Pr Pr Pt Pt Pt Pt Pr Pr Pt Pt Pt Pt Pr Pr Pt Pt Pt Pt Pr Pr Pt Pt Pt Pt Pr Pr Pt Pt Pt Pt Li Li Ga Ga Li Li Ga Ga Li Li Ga Ga Li Li Ga Ga Li Li Ga Ga Li Li Ga Ga Li Li Ga Ga Li Li Ga Ga Li Li Ga Ga Li Li Ga Ga Li Li Ga Ga Li Li Ga Ga Li Li Ga Ga Li Li Ga Ga Li Li Ga Ga Li Li Ga Ga Li Li Ga Ga Li Li Ga Ga", "substrate_atoms": 60, "positions_from_the_learned_potential_A": [[-5.49, 6.05, 6.51], [-2.75, 3.68, 6.52], [-1.37, 0.97, 7.04], [-4.12, 0.97, 7.04], [-2.74, 6.51, 7.69], [-5.49, 3.21, 7.69], [-2.74, 2.01, 9.49], [-5.49, 7.7, 9.49], [-4.11, 4.85, 9.35], [-1.37, 4.86, 9.35], [-5.49, 2.94, 10.77], [-2.74, 6.77, 10.78], [-5.49, 5.83, 12.17], [-2.75, 3.88, 12.17], [-1.37, 0.97, 12.17], [-4.12, 0.97, 12.17], [-2.75, 6.8, 13.54], [-5.49, 2.91, 13.54], [-2.76, 1.94, 14.92], [-5.53, 7.7, 14.93], [-4.11, 4.87, 14.92], [-1.37, 4.85, 14.9], [-5.48, 3.03, 16.34], [-2.69, 6.74, 16.31], [-5.54, 5.96, 17.96], [-2.67, 3.87, 17.75], [-1.42, 1.07, 17.71], [-4.16, 0.93, 17.45], [-2.86, 6.79, 19.05], [-5.29, 2.85, 19.12], [-10.99, 6.05, 6.51], [-8.24, 3.68, 6.52], [-6.86, 0.97, 7.04], [-9.61, 0.97, 7.04], [-8.24, 6.51, 7.69], [-0.0, 3.21, 7.69], [-8.23, 2.01, 9.49], [-10.98, 7.7, 9.49], [-9.6, 4.85, 9.35], [-6.86, 4.86, 9.35], [-10.98, 2.94, 10.77], [-8.24, 6.77, 10.78], [0.0, 5.83, 12.17], [-8.24, 3.88, 12.17], [-6.87, 0.97, 12.17], [-9.61, 0.97, 12.17], [-8.24, 6.8, 13.54], [0.0, 2.91, 13.54], [-8.26, 2.01, 14.94], [-10.98, 7.68, 15.01], [-9.61, 4.84, 14.93], [-6.87, 4.86, 14.92], [-0.04, 2.94, 16.26], [-8.24, 6.7, 16.35], [-10.97, 5.98, 18.12], [-8.15, 3.81, 17.92], [-6.9, 1.01, 17.55], [-9.66, 0.97, 17.52], [-8.3, 6.98, 19.09], [-10.75, 3.03, 18.96], [-8.11, 5.25, 31.88], [-0.07, 4.97, 31.89], [-1.73, 2.6, 31.66], [-10.09, 2.43, 31.66], [-0.86, 3.84, 29.47], [-10.97, 1.2, 29.47], [-9.11, 3.83, 29.59], [-10.05, 6.38, 29.6], [-8.22, 5.09, 27.36], [-10.94, 5.12, 27.37], [-1.81, 2.5, 27.37], [-10.02, 2.53, 27.37], [-0.97, 3.83, 25.23], [-10.89, 1.24, 25.24], [-9.19, 3.79, 25.23], [-10.0, 6.42, 25.22], [-8.35, 4.98, 23.1], [-0.03, 5.07, 23.05], [-1.91, 2.43, 23.14], [-10.16, 2.5, 23.02], [-1.13, 3.44, 20.98], [-0.71, 0.81, 20.17], [-9.45, 3.98, 20.91], [-9.92, 6.53, 21.07], [-0.78, 0.07, 31.88], [-3.73, 7.56, 31.89], [-5.39, 5.19, 31.66], [-2.77, 5.02, 31.66], [-4.53, 6.43, 29.47], [-3.65, 3.79, 29.47], [-1.78, 6.42, 29.59], [-2.73, 1.2, 29.6], [-0.89, 7.68, 27.36], [-3.61, 7.71, 27.37], [-5.47, 5.09, 27.37], [-2.7, 5.12, 27.37], [-4.51, 6.34, 25.13], [-3.81, 3.61, 24.95], [-1.77, 6.41, 25.2], [-2.66, 1.22, 25.3], [-0.61, 0.04, 22.98], [-3.35, 0.09, 23.13], [-5.53, 5.08, 22.97], [-2.73, 5.06, 23.06], [-4.48, 6.86, 21.09], [-3.86, 4.48, 20.61], [-1.64, 6.16, 21.03], [-3.28, 1.4, 19.86], [-4.44, 2.66, 31.88], [-7.39, 2.38, 31.89], [-9.06, 0.01, 31.66], [-6.43, 7.61, 31.66], [-8.19, 1.25, 29.47], [-7.31, 6.38, 29.47], [-5.45, 1.24, 29.59], [-6.39, 3.79, 29.6], [-4.56, 2.5, 27.36], [-7.28, 2.53, 27.37], [-9.13, 7.68, 27.37], [-6.36, 7.71, 27.37], [-8.11, 1.28, 25.22], [-7.25, 6.42, 25.14], [-5.39, 1.25, 25.16], [-6.45, 3.81, 25.17], [-4.71, 2.34, 21.99], [-7.49, 2.42, 22.8], [-8.98, 7.76, 23.12], [-6.22, 0.03, 23.05], [-9.1, 1.39, 20.32], [-7.34, 6.44, 21.28], [-6.39, 0.79, 20.12], [-6.66, 4.04, 20.78]], "relaxed_positions_A": [[-5.49, 6.05, 6.51], [-2.75, 3.68, 6.52], [-1.37, 0.97, 7.04], [-4.12, 0.97, 7.04], [-2.74, 6.51, 7.69], [-5.49, 3.21, 7.69], [-2.74, 2.01, 9.49], [-5.49, 7.7, 9.49], [-4.11, 4.85, 9.35], [-1.37, 4.86, 9.35], [-5.49, 2.94, 10.77], [-2.74, 6.77, 10.78], [-5.49, 5.83, 12.17], [-2.75, 3.88, 12.17], [-1.37, 0.97, 12.17], [-4.12, 0.97, 12.17], [-2.75, 6.8, 13.54], [-5.49, 2.91, 13.54], [-2.74, 1.94, 14.9], [-5.52, 7.72, 14.88], [-4.11, 4.87, 14.89], [-1.36, 4.86, 14.89], [-5.47, 3.01, 16.28], [-2.71, 6.75, 16.27], [-5.49, 5.94, 17.85], [-2.67, 3.86, 17.69], [-1.39, 1.05, 17.63], [-4.14, 0.96, 17.42], [-2.85, 6.81, 19.03], [-5.33, 2.91, 19.05], [-10.99, 6.05, 6.51], [-8.24, 3.68, 6.52], [-6.86, 0.97, 7.04], [-9.61, 0.97, 7.04], [-8.24, 6.51, 7.69], [-0.0, 3.21, 7.69], [-8.23, 2.01, 9.49], [-10.98, 7.7, 9.49], [-9.6, 4.85, 9.35], [-6.86, 4.86, 9.35], [-10.98, 2.94, 10.77], [-8.24, 6.77, 10.78], [0.0, 5.83, 12.17], [-8.24, 3.88, 12.17], [-6.87, 0.97, 12.17], [-9.61, 0.97, 12.17], [-8.24, 6.8, 13.54], [0.0, 2.91, 13.54], [-8.26, 1.99, 14.9], [-10.98, 7.69, 14.98], [-9.61, 4.85, 14.9], [-6.87, 4.85, 14.89], [-0.01, 2.96, 16.24], [-8.24, 6.7, 16.3], [-10.98, 5.97, 18.04], [-8.16, 3.81, 17.85], [-6.89, 0.99, 17.46], [-9.63, 0.97, 17.49], [-8.26, 6.92, 19.03], [-10.79, 2.99, 18.94], [-8.1, 5.24, 31.9], [-0.06, 4.96, 31.91], [-1.73, 2.6, 31.68], [-10.09, 2.43, 31.68], [-0.86, 3.83, 29.49], [-10.97, 1.19, 29.49], [-9.11, 3.83, 29.61], [-10.05, 6.38, 29.61], [-8.22, 5.08, 27.38], [-10.94, 5.12, 27.38], [-1.81, 2.49, 27.39], [-10.02, 2.53, 27.39], [-0.94, 3.83, 25.24], [-10.92, 1.22, 25.24], [-9.17, 3.78, 25.23], [-10.03, 6.41, 25.22], [-8.33, 4.98, 23.04], [-0.02, 5.05, 23.01], [-1.88, 2.41, 23.2], [-10.15, 2.48, 23.04], [-1.2, 3.36, 20.98], [-0.74, 0.78, 20.14], [-9.5, 3.94, 20.86], [-9.9, 6.51, 21.01], [-0.78, 0.06, 31.9], [-3.73, 7.55, 31.91], [-5.39, 5.19, 31.68], [-2.77, 5.02, 31.68], [-4.52, 6.42, 29.49], [-3.64, 3.78, 29.49], [-1.78, 6.42, 29.61], [-2.73, 1.2, 29.61], [-0.89, 7.67, 27.38], [-3.61, 7.71, 27.38], [-5.47, 5.08, 27.39], [-2.7, 5.12, 27.39], [-4.53, 6.35, 25.17], [-3.76, 3.63, 25.02], [-1.78, 6.4, 25.21], [-2.67, 1.21, 25.33], [-0.63, 0.01, 22.95], [-3.39, 0.05, 23.12], [-5.52, 5.09, 22.98], [-2.73, 5.0, 23.04], [-4.57, 6.87, 21.05], [-3.84, 4.5, 20.53], [-1.62, 6.09, 20.98], [-3.28, 1.45, 19.78], [-4.44, 2.65, 31.9], [-7.39, 2.37, 31.91], [-9.06, 0.01, 31.68], [-6.43, 7.6, 31.68], [-8.19, 1.24, 29.49], [-7.31, 6.37, 29.49], [-5.44, 1.24, 29.61], [-6.39, 3.79, 29.61], [-4.55, 2.49, 27.38], [-7.27, 2.53, 27.38], [-9.13, 7.67, 27.39], [-6.36, 7.71, 27.39], [-8.1, 1.27, 25.21], [-7.3, 6.37, 25.18], [-5.38, 1.24, 25.22], [-6.43, 3.78, 25.17], [-4.7, 2.35, 21.96], [-7.48, 2.38, 22.7], [-9.01, 7.73, 23.13], [-6.2, 0.01, 23.15], [-9.09, 1.33, 20.25], [-7.35, 6.6, 21.3], [-6.34, 0.78, 19.94], [-6.66, 4.19, 20.68]], "largest_force_eV_per_A": 0.032}, "notes_on_the_results": {"warnings": ["The joined cell has rearranged, moving an atom of Ga in LiGa by 1.4 Å, and another search could end elsewhere.", "Alone, the slab of PrPt₂ has rearranged, moving an atom of Pr by 1.6 Å. Its bare levels are that slab's, and the work is measured against it."]}, "run_times": ["structure search with the learned potential PET-MAD and D3 (132 atoms): 571 s on 16 vCPUs (AMD EPYC).", "r²SCAN+rVV10 relaxation of a slab in our DFT code, 7 runs (60 to 132 atoms): 51 to 271 s each on 16 vCPUs (AMD EPYC, Intel Xeon).", "r²SCAN+rVV10 single point of a slab in our DFT code, 7 runs (60 to 132 atoms): 103 to 406 s each on 16 vCPUs (AMD EPYC, Intel Xeon)."]}